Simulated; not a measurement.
{"formula": "LaCmZr2O7", "space_group": "Imma", "property": "band gap", "method": {"name": "HSE06, without phonons or spin–orbit coupling, but for the values that name the coupling", "program": "dft", "known_error": "We have no test on such magnets, and in our tests on four magnetic dioxides of actinides HSE06 missed the measured gap by 0.3 eV on average."}, "notes": ["HSE06's band edges were sought on its k-mesh, at points where the ground state's bands lie at or near their edges, and where its own levels pointed to a narrower gap. So a place that symmetry doesn't fix is usually taken from those bands, and is only rough.", "That is with the moments along c, and is only an estimate, since a magnet's band edges may be other states in the two methods.", "Coordinates of k are in the reciprocal axes of the conventional cell.", "The remaining notes are on the crystal's structure and ground state.", "Nearly all the compounds of Cm from which the hull is built are copies of like elements' compounds, so a missing competing phase is likelier than usual.", "r²SCAN can choose the wrong magnetic order, or give one to a crystal that really has none."], "structure": {"cell": {"a": 7.6, "b": 7.594, "c": 10.746}, "sites": [["La", "4a", 0, 0, 0], ["Cm", "4c", 0.25, 0.25, 0.25], ["Zr", "4b", 0, 0, 0.5], ["Zr", "4d", 0.25, 0.25, 0.75], ["O", "4e", 0, 0.25, 0.1294], ["O", "4e", 0, 0.25, 0.4166], ["O", "4e", 0, 0.25, 0.8329], ["O", "16j", 0.2073, 0.0406, 0.6259]], "relaxed_in": "r²SCAN", "starting_structure": "a guess, made by putting other elements into another crystal's structure, with its cell estimated from like compounds, by learned potentials and a fit to DFT's volumes"}, "values": {"band_gap_eV": 4.66, "gap_type": "indirect", "valence_top_at": "near k = (0.54, 0.34, 0.39)", "conduction_bottom_at": "Γ", "least_direct_gap_eV": 4.91, "least_direct_gap_at": "Γ", "band_gap_with_spin_orbit_eV": 4.35}, "ground_state": {"method": "r²SCAN", "program": "dft", "energy_above_hull_meV_per_atom": 0, "band_gap_eV": 3.39, "band_gap_with_spin_orbit_eV": 3.07, "magnetic_order": "antiferromagnetic"}, "notes_on_the_results": {"notes": ["The gap with spin–orbit coupling is HSE06's, less the 0.31 eV that the coupling takes from the gap in r²SCAN on this structure."]}, "run_times": {"this_property": ["HSE06 single point with band energies (22 atoms, 16 k-points, bands at 5 k-points, spin-polarised): 4.1 min on 16 vCPUs (Intel Xeon)."]}}